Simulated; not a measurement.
{"series": "Permittivity and gap: rutile TiO₂ with n times 1 Ba for Ti and 2 Ta for Ti, in the lowest arrangement found, stress-free", "what_changes": "the share", "about": "These values are gathered from the members' own records, and the series may have further members that aren't given here. A pair of members is compared in the methods that have both. The methods disagree on it if two put it in opposite orders, each by more than any stated margin, and it's otherwise too close to tell if one is within that margin. Signs are counted likewise. A percentage is null where the mean size is within the margin. Agreement between methods doesn't show that they're right.", "quantities": [{"quantity": "1000 over the mean static permittivity", "methods_and_checks": [{"for": ["n = 0"], "about": "DFT in VASP at 0 K, in small ordered cells, from structures that the learned potential PET-MAD proposed. Each functional has its own relaxations. A ferroelectric cell's permittivity is that of one frozen domain. So a dopant or strain that makes it more polar can lower it here, and yet raise it at room temperature, by bringing the Curie point nearer. No such permittivity has a check against measurements. Of the checks against measurements that bear on such cells, r²SCAN+rVV10 passed 1 and missed 2, as the members' records say. Undoped rutile TiO₂ is much too soft here. Its permittivity in r²SCAN+rVV10 is about 270 along a and 440 along c, against a measured 90 and 167 at room temperature, and 115 and 251 at 4 K (Samara and Peercy). So it probably turns polar too readily with strain or dopants. In PBEsol even the stress-free crystal distorts, by its vibration at (½, ½, ¼), which the real one doesn't."}, {"for": ["n = 1 in 16 formula units, Ti₁₃BaTa₂O₃₂", "n = 1 in 8 formula units, Ti₅BaTa₂O₁₆"], "about": "DFT in VASP at 0 K, in small ordered cells, from structures that the learned potential PET-MAD proposed. Each functional has its own relaxations. A ferroelectric cell's permittivity is that of one frozen domain. So a dopant or strain that makes it more polar can lower it here, and yet raise it at room temperature, by bringing the Curie point nearer. No such permittivity has a check against measurements. Of the checks against measurements that bear on such cells, r²SCAN+rVV10 passed 1 and missed 3, as the members' records say. It missed the check of changes with doping and alloying. A doped cell is one arrangement in one shape of cell, either of which can decide the sign of a change. Undoped rutile TiO₂ is much too soft here. Its permittivity in r²SCAN+rVV10 is about 270 along a and 440 along c, against a measured 90 and 167 at room temperature, and 115 and 251 at 4 K (Samara and Peercy). So it probably turns polar too readily with strain or dopants. In PBEsol even the stress-free crystal distorts, by its vibration at (½, ½, ¼), which the real one doesn't."}], "members": [{"member": "n = 0", "note": "Its own record lists a doubt.", "r²SCAN+rVV10": 3.1, "PBEsol": 2.1, "LDA": 4.1}, {"member": "n = 1 in 16 formula units, Ti₁₃BaTa₂O₃₂", "note": "As the cell repeats, its added Ta and Ba atoms form endless rows of sites under 4.7 Å apart. By formal charges, its ions' shifts give a polarisation in µC/cm² of 23 in r²SCAN+rVV10, 28.5 in PBEsol and 18.5 in the LDA. Its own record lists a doubt.", "r²SCAN+rVV10": 7.7, "PBEsol": 7.4, "LDA": 7.0}, {"member": "n = 1 in 8 formula units, Ti₅BaTa₂O₁₆", "note": "As the cell repeats, its added Ta and Ba atoms form endless rows of sites under 4.7 Å apart, with the arrangement that is lowest in r²SCAN+rVV10 and the LDA. As the cell repeats, its added Ta and Ba atoms form an endless network of sites under 4.7 Å apart, with the arrangement that is lowest in PBEsol. By formal charges, its ions' shifts give a polarisation in µC/cm² of 23.2 in r²SCAN+rVV10, 29.3 in PBEsol and 22.9 in the LDA. The rutile cell ends in another form in PBEsol than in r²SCAN+rVV10 and the LDA, so their values are for different structures, in which some distances differ by about 1.0 Å or more, even at one volume. Its own record lists a doubt.", "r²SCAN+rVV10": 39.3, "PBEsol": 38.4, "LDA": 38.0}], "agreement": {"margin": 0.5, "all methods": {"on_each_member's_sign": {"agree": 3, "disagree": 0}, "on_each_pair's_order": {"agree": 3, "disagree": 0}}, "PBEsol against r²SCAN+rVV10": {"on_each_member's_sign": {"agree": 3, "disagree": 0}, "on_each_pair's_order": {"agree": 3, "disagree": 0}, "mean_difference": -0.733, "mean_absolute_difference_as_percent_of_the_mean_size": 4.4, "mean_absolute_difference_in_changes_between_members_as_percent_of_their_mean_size": 1.9}, "LDA against r²SCAN+rVV10": {"on_each_member's_sign": {"agree": 3, "disagree": 0}, "on_each_pair's_order": {"agree": 3, "disagree": 0}, "mean_difference": -0.333, "mean_absolute_difference_as_percent_of_the_mean_size": 6.0, "mean_absolute_difference_in_changes_between_members_as_percent_of_their_mean_size": 6.4}}}, {"quantity": "the permittivity between fields of ±1 MV/cm along the most polarisable axis", "methods_and_checks": [{"for": ["n = 0"], "about": "DFT in VASP at 0 K, in small ordered cells, from structures that the learned potential PET-MAD proposed. Each functional has its own relaxations. Of the checks against measurements that bear on such cells, r²SCAN+rVV10 passed none and missed 1, as the members' records say."}, {"for": ["n = 1 in 16 formula units, Ti₁₃BaTa₂O₃₂", "n = 1 in 8 formula units, Ti₅BaTa₂O₁₆"], "about": "DFT in VASP at 0 K, in small ordered cells, from structures that the learned potential PET-MAD proposed. Each functional has its own relaxations. Of the checks against measurements that bear on such cells, r²SCAN+rVV10 passed none and missed 1, as the members' records say. A doped cell is one arrangement in one shape of cell, either of which can decide the sign of a change."}], "members": [{"member": "n = 0", "note": "Its own record lists a doubt.", "r²SCAN+rVV10": 304.0, "PBEsol": 415.0, "LDA": 272.0}, {"member": "n = 1 in 16 formula units, Ti₁₃BaTa₂O₃₂", "note": "As the cell repeats, its added Ta and Ba atoms form endless rows of sites under 4.7 Å apart. Its own record lists a doubt.", "r²SCAN+rVV10": 182.0, "PBEsol": 154.0, "LDA": 225.0}, {"member": "n = 1 in 8 formula units, Ti₅BaTa₂O₁₆", "note": "As the cell repeats, its added Ta and Ba atoms form endless rows of sites under 4.7 Å apart, with the arrangement that is lowest in r²SCAN+rVV10 and the LDA. As the cell repeats, its added Ta and Ba atoms form an endless network of sites under 4.7 Å apart, with the arrangement that is lowest in PBEsol. The rutile cell ends in another form in PBEsol than in r²SCAN+rVV10 and the LDA, so their values are for different structures, in which some distances differ by about 1.0 Å or more, even at one volume. Its own record lists a doubt.", "r²SCAN+rVV10": 27.9, "PBEsol": 27.9, "LDA": 28.2}], "agreement": {"margin": 8.2, "all methods": {"on_each_member's_sign": {"agree": 3, "disagree": 0}, "on_each_pair's_order": {"agree": 3, "disagree": 0}}, "PBEsol against r²SCAN+rVV10": {"on_each_member's_sign": {"agree": 3, "disagree": 0}, "on_each_pair's_order": {"agree": 3, "disagree": 0}, "mean_difference": 27.7, "mean_absolute_difference_as_percent_of_the_mean_size": 27.0, "mean_absolute_difference_in_changes_between_members_as_percent_of_their_mean_size": 50.3}, "LDA against r²SCAN+rVV10": {"on_each_member's_sign": {"agree": 3, "disagree": 0}, "on_each_pair's_order": {"agree": 3, "disagree": 0}, "mean_difference": 3.77, "mean_absolute_difference_as_percent_of_the_mean_size": 14.7, "mean_absolute_difference_in_changes_between_members_as_percent_of_their_mean_size": 27.2}}}, {"quantity": "the gap, in eV", "methods_and_checks": [{"for": ["n = 0"], "about": "DFT in VASP at 0 K, in small ordered cells, from structures that the learned potential PET-MAD proposed. Each functional has its own relaxations, but for the hybrids and any G₀W₀, which are on the r²SCAN+rVV10 structures. Of the checks against measurements that bear on such cells, HSE06 passed 1 and missed none, as the members' records say."}, {"for": ["n = 1 in 16 formula units, Ti₁₃BaTa₂O₃₂", "n = 1 in 8 formula units, Ti₅BaTa₂O₁₆"], "about": "DFT in VASP at 0 K, in small ordered cells, from structures that the learned potential PET-MAD proposed. Each functional has its own relaxations, but for the hybrids and any G₀W₀, which are on the r²SCAN+rVV10 structures. Of the checks against measurements that bear on such cells, HSE06 passed 1 and missed none, as the members' records say. A doped cell is one arrangement in one shape of cell, either of which can decide the sign of a change."}], "members": [{"member": "n = 0", "note": "Its own record lists a doubt.", "r²SCAN+rVV10": 2.21, "PBEsol": 1.87, "LDA": 1.84, "HSE06": 3.4, "dielectric-dependent hybrid": 3.0, "G₀W₀": 3.56}, {"member": "n = 1 in 16 formula units, Ti₁₃BaTa₂O₃₂", "note": "As the cell repeats, its added Ta and Ba atoms form endless rows of sites under 4.7 Å apart. Its own record lists a doubt.", "r²SCAN+rVV10": 2.39, "PBEsol": 2.1, "LDA": 1.95, "HSE06": 3.58, "dielectric-dependent hybrid": 3.34}, {"member": "n = 1 in 8 formula units, Ti₅BaTa₂O₁₆", "note": "As the cell repeats, its added Ta and Ba atoms form endless rows of sites under 4.7 Å apart, with the arrangement that is lowest in r²SCAN+rVV10 and the LDA. As the cell repeats, its added Ta and Ba atoms form an endless network of sites under 4.7 Å apart, with the arrangement that is lowest in PBEsol. The rutile cell ends in another form in PBEsol than in r²SCAN+rVV10 and the LDA, so their values are for different structures, in which some distances differ by about 1.0 Å or more, even at one volume. Its own record lists a doubt.", "r²SCAN+rVV10": 3.18, "PBEsol": 2.93, "LDA": 2.82, "HSE06": 4.4, "dielectric-dependent hybrid": 4.62}], "agreement": {"margin": 0.02, "all methods": {"on_each_member's_sign": {"agree": 3, "disagree": 0}, "on_each_pair's_order": {"agree": 3, "disagree": 0}}, "PBEsol against r²SCAN+rVV10": {"on_each_member's_sign": {"agree": 3, "disagree": 0}, "on_each_pair's_order": {"agree": 3, "disagree": 0}, "mean_difference": -0.293, "mean_absolute_difference_as_percent_of_the_mean_size": 11.3, "mean_absolute_difference_in_changes_between_members_as_percent_of_their_mean_size": 9.3}, "LDA against r²SCAN+rVV10": {"on_each_member's_sign": {"agree": 3, "disagree": 0}, "on_each_pair's_order": {"agree": 3, "disagree": 0}, "mean_difference": -0.39, "mean_absolute_difference_as_percent_of_the_mean_size": 15.0, "mean_absolute_difference_in_changes_between_members_as_percent_of_their_mean_size": 8.2}, "HSE06 against r²SCAN+rVV10": {"on_each_member's_sign": {"agree": 3, "disagree": 0}, "on_each_pair's_order": {"agree": 3, "disagree": 0}, "mean_difference": 1.2, "mean_absolute_difference_as_percent_of_the_mean_size": 46.3, "mean_absolute_difference_in_changes_between_members_as_percent_of_their_mean_size": 3.1}, "dielectric-dependent hybrid against r²SCAN+rVV10": {"on_each_member's_sign": {"agree": 3, "disagree": 0}, "on_each_pair's_order": {"agree": 3, "disagree": 0}, "mean_difference": 1.06, "mean_absolute_difference_as_percent_of_the_mean_size": 40.9, "mean_absolute_difference_in_changes_between_members_as_percent_of_their_mean_size": 67.0}}}]}